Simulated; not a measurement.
{"formula": "Rb4AgAuBi2", "space_group": "C2/m", "property": "refractive index and optical absorption", "method": {"name": "r²SCAN+rVV10 by independent particles, moved to HSE06's gap, without excitons, local fields, phonons or spin–orbit coupling", "program": "dft", "known_error": "In our tests on 54 crystals with direct gaps over 1.2 eV, it missed the refractive index measured below the gap by 3% on average, while Abbe numbers were about a quarter too high, and absorption near the edge was often only half the measured."}, "notes": ["If p, d or f levels of Au and Bi form a band edge, spin–orbit coupling mixes them, which can brighten a weak or forbidden transition, though not one that parity forbids, and can shrink the spread between polarisations.", "The onsets share the error of HSE06's gap. In our tests on 56 compounds of Tl, Pb or Bi, HSE06 without spin–orbit coupling missed the measured gap by 0.5 eV on average, and was usually too wide.", "The remaining notes are on the crystal's structure and ground state.", "The gap in r²SCAN+rVV10 is typically 20 to 30% too narrow, by our tests.", "With spin–orbit coupling a gap in r²SCAN+rVV10 is usually too narrow, so it needn't be nearer the real one than the gap without."], "caution": "Some of these results are doubtful; see the notes after them.", "structure": {"cell": {"a": 8.236, "b": 11.052, "c": 6.693, "beta": 90.45}, "sites": [["Rb", "8j", 0.1674, 0.3308, 0.7452], ["Ag", "2a", 0, 0, 0], ["Au", "2c", 0, 0, 0.5], ["Bi", "4i", 0.2659, 0, 0.7514]], "relaxed_in": "r²SCAN+rVV10", "starting_structure": "a calculated one from the Open Quantum Materials Database"}, "values": {"refractive_index_at_long_wavelengths": 2.8, "electronic_permittivity": 7.85, "refractive_index_at_589_nm": 4.33, "refractive_index_at_589_nm_by_polarisation": {"along b": 3.58, "at 24° from c": 4.19, "at 24° from a": 5.09}, "birefringence_at_long_wavelengths": 0.666, "birefringence_at_589_nm": 1.518, "abbe_number": null, "onset_of_direct_absorption_at_1_per_μm_eV": 2.02, "onset_above_band_gap_eV": 0.57, "onset_of_direct_absorption_at_10_per_μm_eV": 2.15, "direct_absorption_at_589_nm_per_μm": 4.6, "efficiency_of_an_ideal_solar_cell_0.5_μm_thick_by_direct_absorption_percent": 18.2}, "ground_state": {"method": "r²SCAN+rVV10", "program": "dft", "energy_above_hull_meV_per_atom": 0, "magnetic_order": "none"}, "notes_on_the_results": {"notes": ["Every transition is moved up by 0.23 eV, which makes the least direct gap 1.49 eV, as in HSE06. The band gap in HSE06 is 1.45 eV, and without phonons nothing is absorbed between the two.", "The transition across r²SCAN+rVV10's least direct gap, at Γ, is forbidden or nearly so: its Kane energy 2|p|²/m is under 0.01 eV. The first transition at that point whose mean Kane energy is 1 eV or more lies 0.57 eV higher.", "Direct absorption that is under 1 per μm, but can still matter in a thick piece, begins at the least direct gap of 1.49 eV.", "Some polarisation reaches 1 per μm at 1.74 eV, and at 2.08 eV all of them do, a spread of 0.34 eV. The first polarisation lies along b and the last along c, 90° apart.", "Up to 8 eV, the mean ε₂, smoothed by 0.1 eV, has a peak of 18 at 2.7 eV.", "Light of 589 nm lies above the direct gap, so the index there is the real part of a complex one, which we haven't tested and which can change fast with the wavelength. The mean index rises by 0.4924 from 656 to 486 nm, for an Abbe number of 6.8, which doesn't count, since the crystal absorbs at or near those wavelengths.", "Sunlight (AM1.5G) offers 31.0 mA/cm² above the band gap of 1.45 eV, of which a film 500 nm thick on a mirror, with no reflection at its front, absorbs 17.5. With only the radiative loss of a perfect absorber with that gap, a film's efficiency would be 18.2%.", "Spin–orbit coupling, which is left out, narrows the least direct gap by 0.06 eV, and may move the onsets by as much. A solar cell's efficiency could be far from this one."]}, "run_times": {"this_property": ["HSE06 single point with band energies (8 atoms, 60 k-points, bands at 4 k-points): 13 s on 16 vCPUs (AMD EPYC).", "r²SCAN+rVV10 single point with independent-particle optics (8 atoms, 64 k-points, 104 bands, k·p interpolation between the k-points): 92 s on 4 vCPUs (Intel Xeon).", "r²SCAN+rVV10 single point with independent-particle optics (8 atoms, 64 k-points, 1 k-point for the optics, 15 empty bands): 51 s on 4 vCPUs (Intel Xeon).", "Together these used 13 vCPU-minutes."]}}